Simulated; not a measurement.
{"formula": "RbSb", "space_group": "P2_12_12_1", "property": "relaxed structure and ground state", "method": {"name": "r²SCAN", "program": "dft", "spin_orbit_shift_from": {"band gap": "r²SCAN+SOC", "formation energy": "r²SCAN+SOC"}, "in_general": "The crystal is relaxed with density functional theory in a plane-wave PAW code, using r²SCAN, a meta-GGA functional, with spin. DFT starts from a learned potential's guess (PET-MAD or PET-OMat) where that lies near the starting structure, and from the starting structure too where the guess goes far. A few collinear magnetic orders are tried wherever a moment survives, and the relaxation keeps the starting symmetry unless such an order lowers it. All this is at 0 K, for perfectly ordered crystals, without zero-point energy, spin–orbit coupling, a Hubbard U or long-range dispersion forces."}, "values": {"volume_Å3_per_atom": 43.42, "density_g_per_cm3": 3.96, "formation_energy_eV_per_atom": -0.578, "cohesive_energy_eV_per_atom": 2.22, "band_gap_eV": 0.83, "least_direct_gap_eV": 0.83, "formation_energy_with_spin_orbit_eV_per_atom": -0.58, "band_gap_with_spin_orbit_eV": 0.8, "magnetic_order": "none"}, "structure": {"cell": {"a": 7.259, "b": 7.41, "c": 12.917}, "sites": [["Rb", "4a", 0.0933, 0.101, 0.4185], ["Rb", "4a", 0.1728, 0.3444, 0.7871], ["Sb", "4a", 0.0899, 0.5557, 0.5337], ["Sb", "4a", 0.1739, 0.1726, 0.1191]], "relaxed_in": "r²SCAN", "starting_structure": "a measured one from the Crystallography Open Database", "before_relaxation": {"space_group": "P2_12_12_1", "cell": {"a": 7.197, "b": 7.315, "c": 12.815}, "sites": [["Rb", "4a", 0.0926, 0.1028, 0.4169], ["Rb", "4a", 0.1744, 0.3443, 0.7866], ["Sb", "4a", 0.0897, 0.5551, 0.5341], ["Sb", "4a", 0.174, 0.1701, 0.1194]]}}, "measured": ["Measured at an unlisted temperature: a = 7.197 Å, b = 7.315 Å and c = 12.815 Å (Zeitschrift für Naturforschung B 34, 1678, 1979; COD 7221396). The relaxed volume is 3.0% larger. In the measured cell, the relaxed fractional coordinates put every atom within 0.03 Å of its measured place."], "notes_on_the_results": {"notes": ["Relaxed RbSb: space group P2_12_12_1, 16 atoms in the primitive cell, 43.42 Å³ per atom, 3.96 g/cm³", "Neighbours: Rb1 has 7 Sb at 3.68 to 4.31 Å and 6 Rb (2 at 4.07 to 4.08 and 4 at 4.67 to 4.76 Å) [1 more Sb at 4.68 Å]. Rb2 has 8 Sb (5 at 3.68 to 3.84 and 3 at 4.33 to 4.54 Å) and 6 Rb (2 at 4.07 to 4.08 and 4 at 4.58 to 4.76 Å). Sb1 has 2 Sb at 2.87 and 2.88 Å (117° apart) and 6 Rb at 3.68 to 3.88 Å [1 more Rb at 4.31 Å]. Sb2 has 2 Sb at 2.87 and 2.88 Å (110° apart) and 6 Rb at 3.70 to 4.33 Å [2 more Rb at 4.47 to 4.54 Å].", "Formation energy: −0.578 eV per atom, from bcc Rb (space group Im-3m) and rhombohedral Sb (space group R-3m).", "Magnetism: no moments survive from a start with parallel spins.", "Band gap (r²SCAN): 0.83 eV, direct, at Γ.", "Band gap in r²SCAN, with spin–orbit coupling: 0.80 eV, against 0.83 eV without it. With it the gap is direct, or nearly so.", "In r²SCAN the coupling lowers the formation energy by 0.002 eV per atom, to −0.580."]}, "run_times": {"this_calculation": ["r²SCAN single point, 2 runs (16 atoms, 18 k-points): 25 s and 49 s (spin-polarised) on 4 vCPUs (Intel Xeon).", "r²SCAN relaxation, 2 runs (16 atoms): 11 s (75 k-points, 2 steps) and 15 s (36 k-points, 6 steps) on 16 vCPUs (AMD EPYC).", "r²SCAN single point with band energies (16 atoms, 36 k-points, bands at 72 k-points): 35 s on 16 vCPUs (AMD EPYC).", "r²SCAN single point with band energies (16 atoms, 36 k-points, bands at 4 k-points): 65 s on 4 vCPUs (Intel Xeon).", "r²SCAN+SOC single point with band energies (16 atoms, 18 k-points, bands at 13 k-points): 26 s on 16 vCPUs (AMD EPYC).", "Together these used 32 vCPU-minutes."]}}